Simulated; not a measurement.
{"formula": "Sc4FeAu", "space_group": "C2/c", "property": "a calculation that gave no result", "of": {"calculation": "a Mössbauer calculation", "settings": {"element": "Au"}}, "method": {"name": "a Mössbauer calculation, for the crystal as relaxed in r²SCAN", "program": "dft"}, "notes": ["The remaining notes are on the crystal's structure and ground state.", "r²SCAN puts the magnetic metals Cr, Fe and Co too low in energy beside many of their compounds, so one that has been made can seem unstable, most of all where that element is among its competing phases.", "r²SCAN can give a metal moments that are too large, or that the real one lacks, and can choose the wrong order."], "structure": {"cell": {"a": 7.91, "b": 11.727, "c": 5.539, "beta": 106.05}, "sites": [["Sc", "8f", 0.1048, 0.1731, 0.0431], ["Sc", "8f", 0.2099, 0.4232, 0.3989], ["Fe", "4e", 0, 0.0012, 0.25], ["Au", "4e", 0, 0.63, 0.25]], "relaxed_in": "r²SCAN", "starting_structure": "a calculated one from the Alexandria database"}, "ground_state": {"method": "r²SCAN", "program": "dft", "energy_above_hull_meV_per_atom": 101, "magnetic_order": "antiferromagnetic"}, "notes_on_the_results": {"notes": ["The electrons settled in another state when they were calculated again."]}, "run_times": {"this_calculation": ["r²SCAN single point with electric field gradients, 3 runs (24 atoms, 384 k-points, spin-polarised, 800 eV cutoff): 9.2 to 16 min each on 32 vCPUs (AMD EPYC), summing to 36 min."]}}